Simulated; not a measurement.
{"formula": "NbVCAs", "space_group": "P-3m1", "property": "orbital make-up of the electronic states", "method": {"name": "r²SCAN, with Löwdin's projections of the states", "program": "our DFT code", "known_error": "In our tests on 61 crystals, our DFT code and VASP agreed within 0.05 eV on a centre and 1 point on a share nine times in ten, but another choice of orbitals often changes a share by 10 to 60% of itself, and typically moves a centre by 0.1 eV, or by 0.3 for an early metal's d and 0.7 for a metal's p."}, "notes": ["Our DFT code projects the states on free atoms' orbitals, made orthogonal by Löwdin's method, and our own script averages over energy, so counts and shares are approximate.", "A shell's centre is the mean energy of the middle 80% of its filled states, over all its element's atoms, and its marks are the means around their 10% and 90% points. Its count includes its share of the bonds, so a formally empty shell has one too.", "Energies are from the Fermi level, and states are counted down to −17 eV. A shell may have gaps between its marks, so its centre is a mean and needn't be a level. Weight in a distant band can pull a mark far out, and the centre too.", "Densities of states are of both spins, and are converged to about 5%, except beside narrow peaks and in dips. Those at the Fermi level are averaged over about 0.1 eV, so beside a steep edge they take in its tail.", "The rest of the states lies in shells that aren't named, such as most elements' outer s, or in no orbital, as between the atoms. Most metals' empty p shells aren't projected on, so their neighbours' counts and shares take in part of that weight."], "structure": {"cell": {"a": 3.234, "c": 11.564}, "sites": [["Nb", "2d", "1/3", "2/3", 0.1008], ["V", "2d", "1/3", "2/3", 0.4147], ["C", "1a", 0, 0, 0], ["C", "1b", 0, 0, 0.5], ["As", "2d", "1/3", "2/3", 0.7346]], "relaxed_in": "r²SCAN", "starting_structure": "a calculated one from the Open Quantum Materials Database"}, "values": {"filled_shells": {"Nb 4d": {"electrons_per_atom": 4.1, "centre_eV": -3.83, "lower_mark_eV": null, "upper_mark_eV": -0.9}, "V 3d": {"electrons_per_atom": 3.9, "centre_eV": -2.84, "lower_mark_eV": -6.8, "upper_mark_eV": -0.6}, "C 2p": {"electrons_per_atom": 3.3, "centre_eV": -4.62, "lower_mark_eV": -6.3, "upper_mark_eV": -2.9}, "As 4s": {"electrons_per_atom": 1.6, "centre_eV": -11.93, "lower_mark_eV": -13.4, "upper_mark_eV": -8.5}, "As 4p": {"electrons_per_atom": 3.6, "centre_eV": -4.1, "lower_mark_eV": -6.6, "upper_mark_eV": -1.5}}, "states_at_the_fermi_level_per_eV_per_atom": 0.46, "mean_states_per_eV_per_atom_in_ranges_from_the_fermi_level": {"−1.5 to 0 eV": 0.4, "−0.3 to 0 eV": 0.4, "0 to 0.3 eV": 0.49, "0 to 1.5 eV": 0.8}, "shares_at_the_fermi_level_percent": {"V 3d": 52, "Nb 4d": 32, "As 4p": 9, "C 2p": 4, "As 4s": 1, "the rest": 2}, "states_at_the_fermi_level_per_eV_per_atom_of_its_element": {"Nb 4d": 0.59, "V 3d": 0.95, "C 2p": 0.077, "As 4s": 0.016, "As 4p": 0.16}}, "ground_state": {"method": "r²SCAN", "program": "our DFT code", "energy_above_hull_meV_per_atom": 52, "magnetic_order": "none"}, "notes_on_the_results": {"notes": ["Part of Nb 4d lies far down, among the s bands, which pull its lower mark down to −9.2 eV, so that isn't given as a value.", "Within 1.5 eV of the Fermi level the density of states, per eV and atom and averaged over about 0.1 eV, is highest (1.15) at +1.00 eV. Within 1.5 eV of the Fermi level it is lowest (0.22) at −0.75 eV."]}, "run_times": {"this_property": ["Our DFT code, r²SCAN single point with density of states (8 atoms, 507 k-points, 3,174-point k-mesh for the density of states): 7 s on 16 vCPUs (AMD EPYC)."]}}